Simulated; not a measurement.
{"material": "amorphous As₃₃Se₄₃S₂₄", "family": "selector and phase-change alloys", "design": {"base": "Se", "second": "As", "second_percent": 33, "third": "S", "third_percent": 24, "fourth": null, "fourth_percent": 0}, "nominal_atomic_percent": {"As": 33.0, "S": 24.0, "Se": 43.0}, "method": "One cell of this glass, which learned potentials quenched from the melt and DFT then relaxed. One cell's values scatter about the glass's. The melts were cooled under a load, which was chosen to bring six trial glasses near their measured densities. So fast a quench leaves more disorder than a real glass has, and the composition may really crystallise or unmix. VASP then calculated the cells in r²SCAN+rVV10 at one k-point, without spin. A cell counts as relaxed if no force is over 0.15 eV/Å. A learned potential proposes how the ions follow a strain or a field, and directions in which it slides are pinned. That can leave one cell's modulus a fifth too high. The moduli are Voigt's averages, an upper bound. Neighbours are counted within 0.4 Å of the sum of their covalent radii but not across four-membered rings, and their means are over the atoms. The mean bond length averages each kind of bond's median. The formation energy is from the elements' crystals and molecules, whose runs had their own cutoff and k-meshes, with no correction. The electrons' responses are plain r²SCAN's. The spectrum is of independent electrons on a finer mesh, with the empty bands raised by HSE06's shift. Tauc's line is fitted where α is 100,000 to 400,000 per cm. The index is at 1550 nm, from that spectrum alone. The index leaves out the defects' absorption, below the Tauc gap or under 0.25 eV in r²SCAN. A nearly gapless cell's index can be a fifth from the others'.", "check_against_measurements": {"summary": "Against measurements on chalcogenide films and glasses, this method's mean error, and its root-mean-square error in a change, were: density 3% low and 4% (32 cases, and 1 with no value); Young's modulus 14% low and 20% (32 cases); index 7% high and 11% (18 cases); dielectric constant κ 4% high and 24% (8 cases, and 2 with no value); Tauc gap 22% low and 29% (27 cases). Over amorphous materials of all sorts, they were 1% high and 2% for 50 bond lengths, and 1% high and 13% for 53 coordination numbers. Between like materials the Tauc gap did no better than predicting no change. There were too few cases to judge dielectric constant κ. No formation energy or thermal conductivity was compared.", "properties": {"density": {"bar": "met", "least_change_taken_as_resolved": "10%"}, "Young's modulus": {"bar": "missed, with an error in a change of 20%, against a bar of 13% and 44% for predicting no change", "least_change_taken_as_resolved": "22%"}, "refractive index": {"bar": "missed, with an error in a change of 11%, against a bar of 3.5% and 22% for predicting no change", "least_change_taken_as_resolved": "13%"}, "mean bond length": {"bar": "missed, with an error in a change of 2.7% among films, against a bar of 2% and 22% for predicting no change", "least_change_taken_as_resolved": "4%"}, "mean coordination number": {"bar": "missed, with an error in a change of 13% (15% among films), against a bar of 10% and 69% for predicting no change", "least_change_taken_as_resolved": "17%"}}, "failed": {"Tauc gap, between like materials": "an error in a change of 29%, against a bar of 9% and 24% for predicting no change"}}, "atoms_in_the_cell": {"As": 32, "S": 23, "Se": 42}, "density_g_per_cm3": 3.914, "youngs_modulus_gpa": 15.121, "mean_coordination": 2.33, "mean_bond_length_angstrom": 2.358, "formation_energy_ev_per_atom": -0.028, "static_dielectric_constant": 9.889, "refractive_index": 2.668, "tauc_gap_ev": 1.798, "bulk_modulus_gpa": 12.698, "shear_modulus_gpa": 5.809, "electronic_dielectric_constant": 6.926, "hse06_gap_between_levels_at_gamma_ev": 1.858, "failures": [], "structure_from_the_learned_potential": {"cubic_cell_side_angstrom": 14.006, "positions_angstrom": {"As": [[8.327, 7.264, 8.905], [4.514, 10.301, 1.049], [1.772, 5.657, 2.232], [0.92, 13.416, 7.75], [7.523, 5.157, 11.793], [5.112, 6.305, 3.929], [3.021, 1.607, 6.261], [12.937, 12.649, 2.956], [11.293, 3.457, 9.355], [5.846, 0.608, 8.815], [7.664, 12.289, 9.985], [0.049, 5.114, 13.648], [0.614, 9.178, 4.497], [6.851, 9.826, 3.42], [1.509, 6.59, 7.049], [9.732, 7.857, 12.045], [8.498, 7.859, 5.562], [4.248, 4.343, 12.529], [10.502, 10.955, 6.696], [3.747, 8.791, 5.261], [8.991, 10.219, 0.161], [0.039, 9.809, 9.23], [3.905, 0.35, 2.954], [9.249, 0.613, 6.239], [2.755, 3.258, 9.984], [2.413, 10.859, 12.014], [12.632, 6.753, 8.95], [10.904, 3.322, 12.859], [10.363, 2.263, 3.736], [10.821, 10.904, 10.378], [12.095, 11.696, 13.949], [8.326, 3.288, 1.042]], "S": [[6.356, 6.3, 8.424], [6.098, 8.74, 1.613], [2.113, 1.709, 11.55], [6.874, 12.791, 7.914], [12.673, 11.222, 6.047], [2.412, 8.292, 3.412], [10.799, 9.559, 8.495], [9.918, 12.187, 13.485], [1.983, 10.007, 6.112], [8.908, 6.127, 13.293], [10.006, 1.907, 0.35], [4.428, 4.978, 5.679], [8.081, 9.417, 12.225], [6.959, 0.326, 10.76], [0.312, 5.261, 8.446], [4.949, 3.385, 10.547], [11.476, 5.475, 10.411], [9.89, 12.809, 9.624], [9.431, 6.461, 7.125], [1.158, 6.934, 0.419], [11.962, 10.81, 2.042], [12.712, 6.107, 2.898], [1.27, 3.78, 0.962]], "Se": [[7.152, 4.992, 4.093], [3.052, 13.217, 6.564], [2.26, 5.177, 11.322], [7.102, 1.573, 5.653], [7.184, 2.431, 7.833], [12.724, 13.863, 0.915], [2.372, 10.173, 9.691], [13.475, 8.066, 10.809], [2.897, 0.567, 0.8], [8.856, 6.517, 3.572], [5.066, 7.729, 9.496], [5.519, 6.371, 12.426], [0.834, 1.788, 7.333], [10.562, 2.634, 6.1], [4.192, 5.456, 1.894], [9.652, 2.641, 10.856], [2.236, 4.786, 5.529], [13.258, 2.349, 10.18], [13.134, 13.402, 6.143], [5.371, 9.496, 7.922], [7.748, 9.589, 8.152], [5.209, 2.34, 2.599], [4.884, 10.754, 4.455], [4.187, 9.418, 12.802], [7.293, 1.344, 2.009], [11.951, 5.345, 1.044], [13.088, 11.772, 10.298], [4.093, 12.547, 11.636], [10.369, 9.277, 4.949], [1.338, 12.002, 2.929], [1.995, 12.378, 0.739], [7.014, 3.123, 13.029], [13.019, 4.345, 4.412], [2.217, 1.716, 3.978], [12.871, 1.971, 12.508], [7.334, 12.052, 2.538], [10.031, 13.895, 4.023], [12.715, 2.437, 3.147], [10.963, 8.751, 13.912], [13.623, 7.341, 5.783], [2.719, 13.955, 10.354], [6.172, 12.016, 0.471]]}}, "structure_relaxed_by_dft": {"cubic_cell_side_angstrom": 13.988, "positions_angstrom": {"As": [[8.157, 7.483, 8.785], [4.499, 10.374, 0.953], [1.774, 5.441, 2.176], [0.855, 13.357, 7.767], [7.463, 5.221, 11.723], [5.08, 6.064, 3.818], [3.072, 1.57, 6.461], [12.962, 12.641, 2.784], [11.313, 3.391, 9.267], [6.078, 0.981, 9.114], [7.62, 12.303, 10.038], [13.903, 5.172, 13.631], [0.942, 9.094, 4.537], [6.859, 9.745, 3.275], [1.533, 6.459, 7.026], [9.733, 7.804, 11.982], [8.451, 7.814, 5.435], [4.159, 4.535, 12.466], [10.521, 10.937, 6.526], [4.082, 8.732, 5.464], [8.839, 10.137, 0.086], [13.959, 9.808, 9.192], [4.062, 0.177, 3.143], [9.075, 0.819, 6.417], [2.624, 3.35, 10.041], [2.288, 11.036, 12.02], [12.563, 6.688, 8.857], [10.877, 3.325, 12.751], [10.191, 2.212, 3.704], [10.71, 10.81, 10.258], [11.975, 11.533, 13.851], [8.281, 3.263, 0.968]], "S": [[6.169, 6.521, 8.407], [5.943, 8.688, 1.52], [2.162, 1.769, 11.694], [6.79, 13.063, 8.068], [12.679, 11.174, 5.832], [2.696, 8.036, 3.618], [10.764, 9.537, 8.331], [9.794, 12.111, 13.417], [2.245, 9.847, 6.256], [8.878, 6.074, 13.247], [9.953, 1.891, 0.239], [4.429, 4.87, 5.691], [8.007, 9.295, 12.122], [7.018, 0.27, 11.061], [0.222, 5.158, 8.345], [4.848, 3.597, 10.468], [11.403, 5.406, 10.327], [9.842, 12.758, 9.585], [9.281, 6.482, 7.096], [1.141, 6.885, 0.483], [11.938, 10.761, 2.009], [12.574, 6.045, 3.009], [1.149, 3.688, 0.825]], "Se": [[7.195, 4.885, 4.132], [3.093, 13.164, 6.785], [2.145, 5.334, 11.289], [6.89, 1.958, 6.133], [7.682, 2.668, 8.282], [12.689, 13.762, 0.701], [2.261, 10.285, 9.729], [13.413, 8.012, 10.715], [3.339, 0.837, 0.972], [8.838, 6.421, 3.481], [5.084, 7.956, 9.651], [5.496, 6.542, 12.378], [0.766, 1.742, 7.268], [10.458, 2.78, 6.015], [4.147, 4.872, 1.942], [9.675, 2.535, 10.766], [2.243, 4.628, 5.534], [13.296, 2.339, 10.162], [13.17, 13.347, 6.048], [5.216, 9.78, 8.013], [7.576, 9.78, 7.894], [5.84, 1.841, 3.293], [5.008, 10.724, 4.457], [3.944, 9.425, 12.791], [7.313, 1.144, 1.595], [11.85, 5.298, 1.141], [12.969, 11.725, 10.27], [4.075, 12.623, 11.606], [10.368, 9.189, 4.849], [1.421, 11.97, 2.59], [2.198, 12.757, 0.562], [6.928, 3.199, 12.951], [13.045, 4.168, 4.404], [2.449, 1.669, 4.125], [12.892, 2.008, 12.478], [7.299, 12.042, 2.397], [9.797, 13.876, 4.233], [12.573, 2.378, 3.064], [10.887, 8.669, 13.901], [13.682, 7.369, 5.782], [2.808, 0.128, 10.333], [6.364, 11.846, 0.244]]}}, "run_times": ["melt and quench on a learned NEP in LAMMPS, and an anneal on PET-MAD-S 1.6, 6 runs (97 to 103 atoms): 788 to 1,742 s each on 4 vCPUs (AMD EPYC, Intel Xeon).", "r²SCAN+rVV10 relaxation in VASP, 6 runs (97 to 103 atoms): 522 to 2,238 s each on 16 vCPUs (AMD EPYC, Intel Xeon).", "r²SCAN response to a field in VASP, 4 runs (97 to 103 atoms): 1,265 to 3,731 s each on 16 vCPUs (AMD EPYC, Intel Xeon).", "r²SCAN+rVV10 force constants in VASP, 4 runs (97 to 103 atoms): 603 to 763 s each on 16 vCPUs (AMD EPYC, Intel Xeon).", "r²SCAN+rVV10 elastic constants in VASP, 6 runs (97 to 103 atoms): 690 to 1,670 s each on 16 vCPUs (AMD EPYC, Intel Xeon).", "HSE06 levels in VASP, 4 runs (97 to 103 atoms): 146 to 267 s each on 16 vCPUs (AMD EPYC).", "r²SCAN optical spectrum in VASP, 4 runs (97 to 103 atoms): 422 to 827 s each on 16 vCPUs (AMD EPYC, Intel Xeon)."]}